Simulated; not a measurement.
{"formula": "Mg6Pd5Cu", "space_group": "Immm", "property": "optical response and colour of a metal", "method": {"name": "r²SCAN", "program": "dft", "known_error": "In our tests on 21 metals, its reflectance near 633 nm missed the measured one by 4 percentage points in the median, but by 19 to 28 in copper, TiN and AuAl₂, and in an earlier test by 38 in VN."}, "notes": ["The spectrum is that of independent particles, without local fields or spin–orbit coupling. The free electrons' damping isn't calculated, but taken as 0.1 eV. The transitions between bands are smeared by 0.1 eV, and their lifetimes, which would smooth peaks and dips, are left out.", "A reflectance is a flat surface's at normal incidence, and the colour is that of its mirror reflection in daylight. They and ε are means over polarisations. The film is free-standing and has that mean ε, and the sunlight is AM1.5G. The sphere is far smaller than the wavelength, and a value for a range is a mean over photon energy.", "The lowest plasmon is taken as the first energy at which ε₁ rises through zero with an ε₂ under 2, or under 5 if that zero is sharp. The strongest peak of energy loss can lie far higher. Over 8 eV ε₁ often grazes zero, so the plasmon can be many eV wide, and another zero could have counted. Its energy hasn't been tested against measurement."], "structure": {"cell": {"a": 4.477, "b": 6.247, "c": 13.432}, "sites": [["Mg", "4g", 0, 0.2495, 0], ["Mg", "8l", 0, 0.2503, 0.333], ["Pd", "2b", 0, 0.5, 0.5], ["Pd", "4i", 0, 0, 0.1661], ["Pd", "4j", 0.5, 0, 0.335], ["Cu", "2c", 0.5, 0.5, 0]], "relaxed_in": "r²SCAN", "starting_structure": "a calculated one from the Alexandria database"}, "values": {"unscreened_plasma_energy_of_free_electrons_eV": 7.23, "least_unscreened_plasma_energy_over_polarisations_eV": 6.56, "polarisation_of_plasmon_and_onset": "along a", "lowest_plasmon_eV": 12.22, "interband_onset_eV": null, "reflectance_percent": {"450 nm": 50, "550 nm": 66, "633 nm": 76, "650 nm": 78}, "permittivity_at_633_nm": {"ε1": -11, "ε2": 6.1}, "interband_ε2": {"0.5 eV": 57, "0.75 eV": 16, "1 eV": 7.5, "1.25 eV": 4.8, "1.5 eV": 3.7, "2 eV": 5.5, "3 eV": 7.4, "5 eV": 3.5}, "plasmonic_quality_−ε1/ε2_at_633_nm": 1.7, "colour_CIELAB": {"L*": 85, "a*": 2, "b*": 14, "C*": 14}, "sunlight_absorbed_by_an_opaque_piece_percent": 21, "daylight_through_a_10_nm_film_percent": 47, "width_of_hyperbolic_range_eV": 0.0, "absorption_of_a_small_sphere_in_water_um2_per_um3": {"400 to 700 nm": 31, "700 to 1350 nm": 1.7}, "mean_interband_ε2_from_800_to_2500_nm": 13}, "ground_state": {"method": "r²SCAN", "program": "dft", "energy_above_hull_meV_per_atom": 14, "magnetic_order": "none"}, "notes_on_the_results": {"notes": ["The free electrons' plasma energy is 7.23 eV (7.7 along a, 6.6 along b and 7.4 along c). The plasmon is given for light polarised along a, where the crystal conducts best. That polarisation's ε₁ first rises through zero at 6.97 eV, but with an ε₂ of 2.0 that is too damped to count as a plasmon. With such a loss a zero counts only if its width is under a fifth of its energy, and this one's width is 2.91 eV. The lowest zero that is sharp, or has little loss, is the plasmon at 12.22 eV. By axis, the lowest plasmons are: none under 8 eV (a zero at 6.97 eV is too damped) along a, 6.99 eV along b and 6.98 eV along c.", "Up to 8 eV, the mean ε₂ of the transitions between bands has a local peak of 7.3 at 3.0 eV. For light polarised along a, the ε₂ of the transitions between bands is already over 1 at 0.3 eV, the lowest energy that is looked at, so no onset is given. A clear window, in which it stays under 1 just above the plasmon, is looked for only where the plasmon lies under 5 eV.", "At 633 nm, depending on the polarisation, it reflects 78% along a, 73% along b and 78% along c, a contrast of 5 points.", "The absorption of a small sphere of it in water has no strong, clear peak between 0.5 and 5 eV, but rises to 126 μm² per μm³ by 5 eV. The sphere's plasmon needs ε₁ near −3.5 and a small ε₂.", "The remaining notes are on the crystal's structure and ground state.", "The crystal's relaxation began in space group C2/m with 12 atoms in the primitive cell, and ended within 0.03 Å of the higher symmetry of space group Immm."]}, "run_times": {"this_property": ["r²SCAN single point with independent-particle optics (12 atoms, 320 k-points, 160-point k-mesh for the optics, 169 bands, k·p interpolation between the k-points): 84 s on 16 vCPUs (AMD EPYC)."]}}